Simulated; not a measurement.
{"formula": "Ni7(PO4)6", "space_group": "C2/m", "property": "band gap", "method": {"name": "HSE06, without phonons or spin–orbit coupling", "program": "dft", "known_error": "In our tests on 44 magnetic insulators of 3d metals, HSE06 missed the measured gap, mostly an edge of absorption, by 0.7 eV on average, and was usually too wide."}, "notes": ["Whether the gap is direct is judged in the zone of the magnetic cell, which is twice as large as the crystal's primitive cell and folds its bands.", "HSE06 can hold up moments and open a false gap in a compound that is really a metal, as many with one d electron or a mixed valence are.", "The remaining notes are on the crystal's structure and ground state.", "r²SCAN+U can choose the wrong magnetic order, or give one to a crystal that really has none."], "caution": "The crystal's structure or ground state is in some doubt; see the notes after the results.", "values": {"band_gap_eV": 0.88, "gap_type": "indirect", "least_direct_gap_eV": 0.95, "sizes_of_the_largest_moments_within_atomic_spheres_μB": {"Ni": 1.68}}, "structure": {"cell": {"a": 10.421, "b": 13.744, "c": 6.516, "beta": 103.44}, "sites": [["Ni", "2a", 0, 0, 0], ["Ni", "4g", 0, 0.3817, 0], ["Ni", "8j", 0.1664, 0.1926, 0.8162], ["P", "4i", 0.2991, 0, 0.0156], ["P", "8j", 0.091, 0.1956, 0.2831], ["O", "4i", 0.1872, 0, 0.124], ["O", "4i", 0.4393, 0, 0.1608], ["O", "8j", 0.0113, 0.1111, 0.7977], ["O", "8j", 0.0136, 0.2813, 0.7705], ["O", "8j", 0.1563, 0.182, 0.5085], ["O", "8j", 0.1908, 0.2088, 0.1433], ["O", "8j", 0.1981, 0.4065, 0.121]], "relaxed_in": "r²SCAN+U (U = 2.4 eV on Ni)", "starting_structure": "a calculated one from the Materials Project"}, "ground_state": {"method": "r²SCAN+U", "program": "dft", "energy_above_hull_meV_per_atom": 94, "band_gap_eV": 0.08, "magnetic_order": "antiferromagnetic", "kind_of_order_is_decided_in_this_method": false}, "notes_on_the_results": {"notes": ["The remaining notes are on the crystal's structure and ground state.", "The magnetic order is undecided, since the lowest states are too close to rank with confidence."]}, "run_times": {"this_property": ["HSE06 single point with band energies, 3 runs (74 atoms, 9 k-points, spin-polarised): from 2.1 min (bands at 2 k-points) to 5.1 min (bands at 5 k-points) on 32 vCPUs (Intel Xeon), summing to 11 min.", "PBEsol+U single point, 2 runs (74 atoms, 4 k-points, spin-polarised): 32 to 37 s each on 4 vCPUs (Intel Xeon).", "PBEsol+U search for the lowest filling of the orbitals (74 atoms, 4 k-points, spin-polarised, light settings): 78 s on 4 vCPUs (Intel Xeon).", "Together these used 6.3 vCPU-hours."]}}